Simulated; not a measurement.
{"material": "amorphous SiO₂/largely crystalline HfO₂ with an oxide layer of 75% Lu and 25% W", "family": "dipole layers between amorphous silica and largely crystalline hafnia", "design": {"dopant": "W", "codopant": "Lu", "share": 75}, "added_cations_1e14_per_cm2": {"Lu": 5.44, "W": 1.81}, "method": "Learned potentials made this structure. NEP89 quenched the two films, and PET-MAD relaxed them, and then, with every mass set to 25 u, melted the middle of the stack at 5000 K, held it at 3200 K for 4.5 ps, cooled it to 1400 K in 9 ps and then to 100 K, and relaxed it. r²SCAN at 500 eV (PAW, Γ point, dipole correction) then relaxed it for up to 12 steps, towards 0.12 eV/Å. Atoms tagged 0 stayed where the potentials put them, and those tagged 2 moved as one body. The undoped stacks' and crystalline oxides' values were calculated beforehand in the DFT code, with the same PAW files. A threshold shift is the vacuum step of a blank, which is the same stack with a layer of HfO₂, less this stack's.", "check_against_measurements": "This method missed its check: for six elements, differences between mean shifts were 0.32 V off, where 0.25 was allowed and predicting no change gives 0.44. That supports a large change's direction, and not its size. The other quantities are unchecked. No measured shift was compared for Lu. No measured shift was compared for W.", "limits": "There is no silicon channel, gate metal or fixed charge, and the layer was put at the interface by hand. The potentials have no explicit long-range electrostatics. PET-MAD's energies favour large dipoles more than r²SCAN's do, so it probably exaggerates differences between layers. The slab's free faces can set its gap. The melt's height is fixed by an assumed volume for each oxide, which the added thickness mostly repeats.", "note": "This is one small glass. Its step scatters from glass to glass by 0.6 to 1.2 V, depending on the layer, so only the mean of many is a prediction. A state's shares are as the DFT code divides it among the atoms, and another division would give other shares.", "zero_of_the_shifts": "The blank only adds HfO₂ to HfO₂, which should shift nothing, yet its vacuum step lies 0.26 ± 0.05 V from that of the stack with no layer, for an unknown cause. So the zero of these shifts is unsure by about that much, and those from the blank were mostly more negative than the measured ones. This layer's mean shift is negative from the blank and positive from the stack with no layer, so the calculation doesn't show which way it moves a threshold.", "threshold_shift_of_all_cells_V": {"mean": -0.104, "standard_error": 0.07, "cells": 127, "mean_from_the_stack_with_no_layer": 0.164}, "r2SCAN": {"vacuum_step_hafnia_less_silica_eV": -0.747, "slab_gap_eV": 3.694, "highest_filled_state_shares": {"O": 0.94, "Si": 0.0, "Hf": 0.05, "Lu": 0.01, "W": 0.0}, "lowest_empty_state_shares": {"O": 0.42, "Si": 0.0, "Hf": 0.09, "Lu": 0.02, "W": 0.47}, "threshold_shift_V": -0.871, "largest_force_left_eV_per_angstrom": 0.081, "dopants": {"Lu": {"effective_coordination_number": 4.79, "oxygen_bond_angstrom": 2.177, "share_of_its_oxygens_on_Si": 0.56, "share_of_its_oxygens_on_Hf": 0.48}, "W": {"effective_coordination_number": 3.97, "oxygen_bond_angstrom": 1.781, "share_of_its_oxygens_on_Si": 0.0, "share_of_its_oxygens_on_Hf": 0.5}}, "Si_O_Si_bridges": 40, "oxygens_on_one_Si": 16, "O_O_bonds": 0}, "structure_from_the_learned_potentials": {"cell_angstrom": [10.5, 10.5, 30.0], "elements": "O O O O Si O Si O O O O O Si O O Si Si Si O Si Si O O O Si O Si O O Si O O O Si O O O O O Si Si O O Si O O O O O Si Si O O O O O O Si Si O Si O O O Si Si O O Si O O Si O O Hf Hf O O O O O O O O O Hf Hf O Hf O Hf Hf Hf Hf O O Hf O Hf O O O O O O O O Hf Hf O Hf Hf Hf O O O Hf O O O O O O Hf O Hf O O O O O O Hf Hf O O O Hf O O O O Hf Hf O O O Lu Lu O O O W O Lu O O O Lu O O Lu O O W O Lu", "tags": "10110000110111101011100100001110110111110001000101110100000011100101001011211212112221121211122221221211121222221122222121121111121221211112221211111111111111111111111", "positions_angstrom": [[3.821, 8.352, 10.452], [8.443, 6.073, 8.001], [5.196, 4.91, 13.11], [5.321, 10.023, 12.04], [9.724, 2.888, 8.482], [2.887, 0.908, 8.186], [4.263, 3.494, 7.154], [10.034, 6.24, 5.991], [0.789, 8.834, 10.354], [3.138, 1.271, 15.278], [4.219, 4.968, 6.487], [9.769, 6.6, 10.36], [3.522, 1.793, 9.451], [4.344, 5.845, 10.872], [3.061, 6.954, 19.744], [7.697, 0.242, 6.012], [7.181, 3.389, 17.203], [8.454, 5.959, 6.367], [7.276, 1.403, 11.317], [3.688, 5.46, 19.886], [4.211, 6.009, 12.506], [3.634, 6.554, 8.349], [2.22, 6.694, 6.185], [2.128, 1.906, 19.911], [1.938, 1.7, 7.1], [7.77, 4.581, 5.777], [6.352, 8.117, 6.271], [4.83, 7.526, 6.127], [7.691, 4.942, 10.378], [6.027, 0.402, 10.88], [9.095, 2.972, 12.09], [3.028, 2.708, 6.398], [8.928, 8.882, 9.196], [8.889, 5.495, 9.483], [8.655, 2.882, 7.294], [9.275, 1.862, 9.661], [9.24, 7.937, 14.469], [8.04, 4.423, 13.73], [2.431, 1.704, 10.62], [8.935, 1.59, 11.213], [7.491, 9.409, 8.655], [9.236, 10.458, 5.568], [0.541, 7.594, 8.085], [1.25, 6.097, 13.419], [6.641, 9.567, 5.539], [3.904, 3.24, 8.746], [10.012, 4.357, 9.116], [6.672, 9.78, 9.951], [6.643, 8.289, 7.854], [3.478, 6.838, 9.916], [9.543, 3.922, 13.397], [2.794, 9.616, 12.564], [7.672, 0.173, 7.646], [0.823, 7.341, 12.45], [0.144, 10.117, 7.853], [0.609, 8.67, 5.684], [5.844, 3.1, 6.983], [0.024, 8.908, 8.933], [0.727, 7.261, 6.485], [7.322, 1.73, 5.459], [0.662, 7.182, 10.872], [4.188, 4.92, 18.444], [1.931, 6.456, 10.241], [1.306, 0.767, 5.928], [0.179, 10.134, 6.222], [4.111, 8.916, 12.012], [0.671, 2.4, 7.901], [0.197, 4.94, 12.986], [3.73, 6.478, 6.751], [7.495, 7.1, 5.725], [4.96, 1.274, 10.043], [7.357, 3.101, 6.366], [0.027, 7.371, 18.731], [10.257, 1.924, 20.88], [7.426, 7.108, 24.112], [6.508, 7.138, 20.355], [7.522, 5.219, 20.208], [8.574, 1.858, 24.54], [2.456, 4.83, 20.689], [8.9, 3.609, 22.727], [7.612, 1.828, 20.754], [1.114, 9.485, 15.62], [3.324, 5.354, 24.538], [0.927, 3.605, 22.535], [0.888, 8.857, 24.493], [6.313, 0.131, 20.379], [8.99, 8.963, 19.244], [8.576, 8.856, 24.541], [6.398, 3.367, 20.502], [6.175, 3.61, 22.528], [0.194, 3.607, 16.655], [1.022, 3.532, 20.152], [1.125, 0.334, 20.437], [7.427, 3.608, 24.114], [3.33, 8.861, 24.537], [6.134, 8.859, 24.482], [4.766, 8.86, 23.007], [6.008, 2.459, 13.453], [10.018, 8.858, 23.018], [3.329, 1.858, 24.536], [5.34, 7.446, 18.659], [3.646, 3.608, 22.72], [4.524, 7.57, 12.857], [1.951, 3.966, 15.678], [2.217, 9.146, 20.238], [3.65, 7.108, 22.727], [8.561, 2.596, 16.781], [4.766, 1.86, 23.007], [7.43, 0.106, 24.114], [0.885, 1.859, 24.495], [10.017, 1.859, 23.019], [2.179, 3.606, 24.117], [3.906, 8.886, 19.108], [5.019, 10.449, 18.937], [8.899, 7.111, 22.722], [6.129, 5.359, 24.484], [2.179, 7.108, 24.118], [6.176, 7.106, 22.526], [0.928, 7.111, 22.534], [0.802, 1.608, 16.896], [3.649, 0.111, 22.72], [5.023, 5.398, 20.835], [5.0, 8.776, 20.886], [2.184, 0.107, 24.119], [4.51, 5.275, 15.845], [9.142, 5.618, 18.88], [7.699, 10.448, 18.808], [9.798, 3.636, 18.777], [5.064, 1.912, 20.907], [0.882, 5.362, 24.486], [7.933, 0.029, 14.83], [8.572, 5.361, 24.537], [4.763, 5.357, 23.009], [2.809, 5.26, 16.935], [6.133, 1.861, 24.481], [10.258, 8.769, 20.913], [10.342, 5.544, 20.635], [0.495, 7.504, 16.518], [10.327, 0.039, 18.964], [8.902, 0.108, 22.728], [0.928, 0.107, 22.538], [6.177, 0.107, 22.528], [1.157, 7.256, 20.459], [10.013, 5.361, 23.013], [6.705, 7.98, 15.768], [2.803, 10.097, 17.667], [7.911, 7.253, 18.741], [4.524, 3.382, 14.675], [6.802, 3.944, 12.06], [7.549, 8.831, 20.718], [9.878, 0.503, 11.869], [6.723, 2.783, 18.593], [1.994, 0.393, 16.316], [6.174, 3.007, 16.0], [8.886, 1.683, 19.049], [2.306, 7.181, 17.197], [2.732, 5.572, 13.025], [9.257, 8.844, 16.974], [1.414, 0.166, 11.524], [1.566, 4.224, 18.201], [10.083, 5.626, 16.869], [7.706, 2.166, 14.696], [1.205, 6.569, 14.921], [7.472, 4.97, 17.376], [8.214, 8.886, 15.48], [9.939, 3.002, 14.657], [5.957, 6.365, 16.967]]}, "structure_after_r2SCAN": {"cell_angstrom": [10.5, 10.5, 30.0], "elements": "O O O O Si O Si O O O O O Si O O Si Si Si O Si Si O O O Si O Si O O Si O O O Si O O O O O Si Si O O Si O O O O O Si Si O O O O O O Si Si O Si O O O Si Si O O Si O O Si O O Hf Hf O O O O O O O O O Hf Hf O Hf O Hf Hf Hf Hf O O Hf O Hf O O O O O O O O Hf Hf O Hf Hf Hf O O O Hf O O O O O O Hf O Hf O O O O O O Hf Hf O O O Hf O O O O Hf Hf O O O Lu Lu O O O W O Lu O O O Lu O O Lu O O W O Lu", "tags": "10110000110111101011100100001110110111110001000101110100000011100101001011211212112221121211122221221211121222221122222121121111121221211112221211111111111111111111111", "positions_angstrom": [[3.861, 8.363, 10.421], [8.443, 6.073, 8.001], [5.158, 4.922, 13.154], [5.296, 10.082, 12.018], [9.724, 2.888, 8.482], [2.887, 0.908, 8.186], [4.263, 3.494, 7.154], [10.034, 6.24, 5.991], [0.772, 8.857, 10.359], [3.204, 1.376, 15.426], [4.219, 4.968, 6.487], [9.763, 6.611, 10.345], [3.533, 1.786, 9.442], [4.312, 5.845, 10.899], [3.065, 7.126, 19.915], [7.697, 0.242, 6.012], [7.246, 3.539, 17.386], [8.454, 5.959, 6.367], [7.262, 1.453, 11.332], [3.78, 5.671, 20.033], [4.212, 6.052, 12.534], [3.634, 6.554, 8.349], [2.22, 6.694, 6.185], [2.192, 2.036, 20.056], [1.938, 1.7, 7.1], [7.77, 4.581, 5.777], [6.352, 8.117, 6.271], [4.83, 7.526, 6.127], [7.698, 4.937, 10.383], [6.041, 0.435, 10.867], [9.12, 2.99, 12.16], [3.028, 2.708, 6.398], [8.926, 8.869, 9.174], [8.89, 5.494, 9.484], [8.655, 2.882, 7.294], [9.259, 1.901, 9.685], [9.125, 8.025, 14.639], [8.119, 4.569, 13.745], [2.471, 1.685, 10.638], [8.92, 1.637, 11.244], [7.491, 9.409, 8.655], [9.236, 10.458, 5.568], [0.541, 7.594, 8.085], [1.216, 6.186, 13.479], [6.641, 9.567, 5.539], [3.904, 3.24, 8.746], [10.012, 4.357, 9.116], [6.709, 9.802, 9.968], [6.643, 8.289, 7.854], [3.477, 6.844, 9.921], [9.588, 3.962, 13.459], [2.791, 9.554, 12.54], [7.672, 0.173, 7.646], [0.727, 7.373, 12.464], [0.144, 10.117, 7.853], [0.609, 8.67, 5.684], [5.844, 3.1, 6.983], [0.024, 8.908, 8.933], [0.727, 7.261, 6.485], [7.322, 1.73, 5.459], [0.638, 7.208, 10.887], [4.296, 5.207, 18.558], [1.926, 6.506, 10.268], [1.306, 0.767, 5.928], [0.179, 10.134, 6.222], [4.141, 8.922, 11.98], [0.671, 2.4, 7.901], [0.291, 4.919, 13.039], [3.73, 6.478, 6.751], [7.495, 7.1, 5.725], [4.987, 1.28, 9.989], [7.357, 3.101, 6.366], [0.092, 7.556, 18.906], [10.346, 2.124, 21.079], [7.515, 7.322, 24.32], [6.588, 7.341, 20.566], [7.616, 5.395, 20.423], [8.663, 2.072, 24.748], [2.651, 4.857, 20.794], [8.989, 3.824, 22.935], [7.709, 2.034, 20.955], [1.156, 9.617, 15.768], [3.413, 5.568, 24.745], [1.015, 3.819, 22.742], [0.976, 9.072, 24.7], [6.378, 0.344, 20.578], [9.035, 9.152, 19.418], [8.664, 9.07, 24.748], [6.503, 3.56, 20.715], [6.264, 3.824, 22.735], [0.227, 3.732, 16.821], [1.136, 3.682, 20.315], [1.162, 0.508, 20.635], [7.515, 3.822, 24.321], [3.419, 9.076, 24.744], [6.222, 9.074, 24.689], [4.855, 9.074, 23.215], [6.136, 2.543, 13.611], [10.106, 9.073, 23.226], [3.418, 2.073, 24.744], [5.407, 7.662, 18.891], [3.734, 3.822, 22.927], [4.628, 7.604, 12.82], [1.902, 4.12, 15.768], [2.294, 9.347, 20.458], [3.739, 7.323, 22.935], [8.635, 2.756, 16.971], [4.854, 2.074, 23.214], [7.518, 0.321, 24.321], [0.974, 2.074, 24.703], [10.106, 2.073, 23.227], [2.268, 3.821, 24.325], [3.988, 9.098, 19.343], [5.07, 10.669, 19.149], [8.987, 7.325, 22.93], [6.218, 5.573, 24.692], [2.268, 7.322, 24.325], [6.265, 7.321, 22.733], [1.017, 7.325, 22.741], [0.869, 1.738, 17.034], [3.738, 0.325, 22.928], [5.101, 5.654, 21.005], [5.077, 8.991, 21.1], [2.273, 0.322, 24.326], [4.548, 5.304, 15.965], [9.225, 5.792, 19.087], [7.754, 10.648, 18.993], [9.891, 3.819, 18.955], [5.158, 2.119, 21.112], [0.97, 5.577, 24.693], [7.877, 0.117, 15.067], [8.66, 5.575, 24.744], [4.852, 5.572, 23.217], [2.836, 5.342, 17.037], [6.222, 2.075, 24.688], [10.318, 8.997, 21.103], [10.465, 5.736, 20.813], [0.507, 7.611, 16.624], [10.39, 0.215, 19.135], [8.991, 0.322, 22.935], [1.017, 0.321, 22.745], [6.266, 0.322, 22.735], [1.19, 7.502, 20.645], [10.102, 5.576, 23.22], [6.652, 8.079, 16.056], [2.865, 10.203, 17.825], [7.982, 7.414, 18.975], [4.618, 3.433, 14.811], [6.845, 4.006, 12.151], [7.625, 9.043, 20.913], [9.844, 0.509, 11.857], [6.784, 2.971, 18.792], [2.052, 0.506, 16.477], [6.258, 3.12, 16.173], [8.97, 1.871, 19.246], [2.311, 7.241, 17.251], [2.731, 5.752, 13.105], [9.272, 8.95, 17.15], [1.401, 0.184, 11.575], [1.672, 4.283, 18.32], [10.141, 5.757, 17.054], [7.794, 2.234, 14.89], [1.09, 6.712, 14.956], [7.52, 5.126, 17.544], [8.159, 8.968, 15.71], [9.929, 3.055, 14.749], [5.899, 6.428, 17.235]]}, "run_times": ["melt and quench of 2 cells with the learned potential PET-MAD, 64 runs (167 atoms): 3,317 to 6,830 s each on 4 vCPUs (AMD EPYC).", "r²SCAN relaxation, 128 runs (167 atoms): 148 to 882 s each on 16 vCPUs (AMD EPYC, Intel Xeon).", "HSE06 single point, 4 runs (167 atoms): 535 to 853 s each on 16 vCPUs (AMD EPYC, Intel Xeon)."]}